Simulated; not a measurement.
{"formula": "Ir2FeGa", "space_group": "Fm-3m", "property": "magnetic ground state among collinear orders", "method": {"name": "r²SCAN", "program": "dft", "known_error": "On metals of V to Ni other than oxides and halides in our tests, it told rightly whether a magnet has a net moment or is an antiferromagnet in 82 of 96, made strong magnets' net moments 14% too large on average, and gave moments to 13 of 22 that have no magnetic order. Its competing phases and elements may have used one too. Put on one zero, their energies agreed within 0.13 meV per atom in nine of ten, but about one magnetic run in fifty ended in another state."}, "notes": ["The moments are spins alone, and a site's is that within a sphere whose radius is about 0.4 of its atom's shortest bond.", "The values with spin–orbit coupling rest on a further run, with no atom moved and the spins started along c. All the others leave it out.", "Moments that are too large can reverse the polarisation's sign, as they do in iron.", "In our tests r²SCAN made most magnetic metals' net moments too large, a few by over half. A weak moment can be several times too large, and even a large one may not be real."], "caution": "Some of these results are doubtful; see the notes after them.", "structure": {"cell": {"a": 6.027}, "sites": [["Ir", "8c", 0.25, 0.25, 0.25], ["Fe", "4a", 0, 0, 0], ["Ga", "4b", 0.5, 0.5, 0.5]], "relaxed_in": "r²SCAN", "starting_structure": "a calculated one from the Open Quantum Materials Database"}, "values": {"magnetic_order": "ferromagnetic", "kind_of_order_is_decided_in_this_method": true, "net_moment_μB_per_formula_unit": 4.54, "magnetisation_T": 0.97, "site_moments_μB": {"Ir": 0.57, "Fe": 3.4}, "spin_polarisation_at_fermi_level_percent": -69, "with_spin_orbit": {"sizes_of_spin_moments_μB": {"Ir": 0.56, "Fe": 3.38}, "net_spin_moment_μB_per_formula_unit": 4.49}, "without_it_on_the_same_k_points": {"sizes_of_spin_moments_μB": {"Ir": 0.56, "Fe": 3.39}, "net_spin_moment_μB_per_formula_unit": 4.51}, "list_of_orders": [{"order": "parallel spins", "energy_meV_per_magnetic_atom": 0}, {"order": "spins opposed in 1/4 of the Fe–Fe pairs at 4.26 Å and half at 6.03 Å", "energy_meV_per_magnetic_atom": 91}, {"order": "spins opposed in 2/3 of the Fe–Fe pairs at 4.26 Å and 1/3 at 6.03 Å", "energy_meV_per_magnetic_atom": 95}, {"order": "spins opposed in 2/3 of the Fe–Fe pairs at 4.26 Å and none at 6.03 Å", "energy_meV_per_magnetic_atom": 100}]}, "ground_state": {"method": "r²SCAN", "program": "dft", "energy_above_hull_meV_per_atom": 0}, "notes_on_the_results": {"notes": ["By their coarse meshes of k-points, the list's energies can be several meV off.", "The polarisation is averaged over about 0.1 eV, and is negative since it favours the minority spin.", "This is the lowest state found from seven collinear starts. The list's distances and energies, per Fe, are from rougher runs with fewer k-points, on the structure relaxed from parallel spins. With the two compared states relaxed and with the full k-points, the best other state of short period (spins opposed in 2/3 of the pairs at 4.26 Å and none at 6.03 Å) lies 96 meV per Fe higher. An order that turns over less often, as with two layers up and two down, or unevenly, as with one spin in four, lies closer to parallel spins, at +79 meV per Fe with the full k-points, but isn't counted as the best other state. The list leaves out further states, from +142 up.", "It isn't a half-metal: the minority spin has a gap of 0.14 eV, but the Fermi level lies 0.18 eV above it."]}}